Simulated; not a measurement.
{"formula": "BaNd2BeO5", "space_group": "P2_1/c", "property": "band gap", "method": {"name": "HSE06, without phonons or spin–orbit coupling", "program": "our DFT code"}, "notes": ["Real 4f levels can lie within the gap, and absorb light below it.", "The remaining notes are on the crystal's structure and ground state.", "Nd is calculated as trivalent, with its 4f electrons held in the core, so their moment and levels are left out. Its PAW file is pslibrary's, regenerated with an added f projector that was set by agreement with VASP."], "values": {"band_gap_eV": 5.41, "gap_type": "direct", "valence_top_at": "Γ", "conduction_bottom_at": "Γ", "least_direct_gap_eV": 5.41}, "structure": {"cell": {"a": 7.436, "b": 6.694, "c": 9.748, "beta": 90.74}, "sites": [["Ba", "4e", 0.0208, 0.0823, 0.3269], ["Nd", "4e", 0.2559, 0.5937, 0.4773], ["Nd", "4e", 0.478, 0.0834, 0.3243], ["Be", "4e", 0.2605, 0.1921, 0.5968], ["O", "4e", 0.0695, 0.1924, 0.062], ["O", "4e", 0.2784, 0.5196, 0.0101], ["O", "4e", 0.279, 0.1303, 0.7687], ["O", "4e", 0.2839, 0.6665, 0.7178], ["O", "4e", 0.4404, 0.1809, 0.0652]], "relaxed_in": "r²SCAN", "starting_structure": "a measured one from the Crystallography Open Database"}, "ground_state": {"method": "r²SCAN", "program": "our DFT code", "energy_above_hull_meV_per_atom": 0, "band_gap_eV": 4.45, "magnetic_order_without_4f_moments": "none"}, "notes_on_the_results": {"on_the_method": {"known_error": "In our tests on crystals other than halides to which it gave 4 to 6 eV, HSE06 missed 14 measured band gaps by 0.4 eV on average, nearly always too narrow, and 28 edges of absorption by as much, either way."}}, "run_times": {"this_property": ["Our DFT code, HSE06 single point with band energies (36 atoms, 12 k-points, bands at 6 k-points): 6.5 min on 16 vCPUs (AMD EPYC)."]}}